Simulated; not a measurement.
{"formula": "CrGeON", "space_group": "Pmc2_1", "property": "magnetic ground state among collinear orders", "method": {"name": "r²SCAN", "program": "dft", "known_error": "On insulators without a U in our tests, it told rightly whether a magnet has a net moment or is an antiferromagnet in 124 of 135, missed measured ordered moments by 0.4 μB on average, and gave an order to 9 of 22 that really have none. Its competing phases and elements may have used any of our builds. Put on one zero, their energies agreed within 0.13 meV per atom in nine of ten, but about one magnetic run in fifty ended in another state."}, "notes": ["The moments are spins alone, and a site's is that within a sphere whose radius is about 0.4 of its atom's shortest bond."], "caution": "Some of these results are doubtful; see the notes after them.", "structure": {"cell": {"a": 3.028, "b": 7.076, "c": 5.067}, "sites": [["Cr", "2a", 0, 0.0302, 0], ["Ge", "2b", 0.5, 0.3608, 0.3675], ["O", "2b", 0.5, 0.416, 0.7098], ["N", "2a", 0, 0.2245, 0.2941]], "relaxed_in": "r²SCAN", "starting_structure": "a calculated one from the Open Quantum Materials Database"}, "values": {"magnetic_order": "antiferromagnetic", "kind_of_order_is_decided_in_this_method": true, "net_moment_μB_per_formula_unit": 0.0, "site_moments_μB": {"Cr": [3.02, -3.02]}, "list_of_orders": [{"order": "the ground state's order (spins opposed in all of the Cr–Cr pairs at 2.57 Å, all at 3.03 Å, none at 7.08 Å and all at 7.11 Å)", "energy_meV_per_magnetic_atom": -574}, {"order": "spins opposed in all of the Cr–Cr pairs at 2.57 Å, all at 3.03 Å, all at 7.08 Å and none at 7.11 Å", "energy_meV_per_magnetic_atom": -574}, {"order": "spins opposed in all of the Cr–Cr pairs at 2.57 Å, none at 3.03 Å, none at 7.08 Å and all at 7.11 Å", "energy_meV_per_magnetic_atom": -454}, {"order": "spins opposed in half of the Cr–Cr pairs at 2.57 Å, all at 3.03 Å, all at 7.08 Å and half at 7.11 Å", "energy_meV_per_magnetic_atom": -411}, {"order": "parallel spins", "energy_meV_per_magnetic_atom": 0}]}, "ground_state": {"method": "r²SCAN", "program": "dft", "energy_above_hull_meV_per_atom": 569}, "notes_on_the_results": {"notes": ["By their coarse meshes of k-points, the list's energies can be several meV off.", "The crystal's relaxation moved far from the starting structure.", "Spins are opposed in all of the Cr–Cr pairs at 2.57 Å and in all at 3.03 Å. The spins form alternating (102) layers, 1.9 Å apart.", "This is the lowest state found from 26 collinear starts. The list's distances and energies, per Cr, are from rougher runs with fewer k-points, on one structure close to the final one. With the two compared states relaxed and with the full k-points, this state lies 488 meV per Cr below parallel spins. The list leaves out further states, from −295 up. In the list, the states at −454, −411 and 0 are metals.", "Without a U, the gap in r²SCAN of a compound with moments on an open d shell can be several times too narrow."]}}